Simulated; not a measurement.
{"formula": "WSb2O6", "space_group": "P-1", "property": "surface energy and band edges", "of": {"face": "(1 0 0)", "termination": "O, with Sb at 0.35 Å beneath it as cut"}, "method": {"name": "r²SCAN on a slab, with HSE06 for the band edges that are marked so", "program": "dft", "known_error": "In our tests on ten faces, ionisation energies were on average 0.4 eV off in HSE06 and 0.8 in r²SCAN, and up to 1.1 and 1.7 too low (MgO), and seven faces' affinities 0.3 and 0.4 eV off on average, and up to 0.9 and 1.2; the surface energy is untested."}, "notes": ["The slab is bare and stoichiometric. A learned potential (PET-OMat) chose its cut and starting positions, from which r²SCAN relaxed it, with its middle held. A reconstruction may have been missed.", "The values leave out spin–orbit coupling.", "The remaining notes are on the crystal's structure and ground state.", "The gap in r²SCAN is typically 20 to 30% too narrow, by our tests."], "caution": "Some of these results are doubtful; see the notes after them.", "structure": {"cell": {"a": 7.471, "b": 7.501, "c": 10.252, "alpha": 70.81, "beta": 71.17, "gamma": 83.31}, "sites": [["W", "2i", 0.2277, 0.2714, 0.0107], ["W", "2i", 0.2681, 0.7734, -0.0002], ["Sb", "2i", 0.0683, 0.1255, 0.671], ["Sb", "2i", 0.1279, 0.5683, 0.6682], ["Sb", "2i", 0.3787, 0.9235, 0.3335], ["Sb", "2i", 0.425, 0.374, 0.3319], ["O", "2i", 0.0246, 0.7439, 0.9432], ["O", "2i", 0.0895, 0.7337, 0.1866], ["O", "2i", 0.1241, 0.8023, 0.434], ["O", "2i", 0.1942, 0.3774, 0.5635], ["O", "2i", 0.2424, 0.0895, 0.1852], ["O", "2i", 0.2504, 0.4747, 0.0599], ["O", "2i", 0.2453, 0.0253, 0.9435], ["O", "2i", 0.2659, 0.4031, 0.813], ["O", "2i", 0.3079, 0.1173, 0.4354], ["O", "2i", 0.3833, 0.69, 0.5626], ["O", "2i", 0.4011, 0.7576, 0.8147], ["O", "2i", 0.4749, 0.7541, 0.0577]], "relaxed_in": "r²SCAN", "starting_structure": "a calculated one from the Materials Cloud three-dimensional crystals database, as copied in the data set Massive Atomic Diversity", "slab": {"atoms": 108, "thickness_A": 21.2, "surface_cell": {"a": 7.5, "b": 10.25, "gamma": 70.8}}}, "values": {"surface_energy_J_per_m2": 0.62, "ionisation_energy_eV": 6.64, "electron_affinity_eV": 4.83, "ionisation_energy_hse06_eV": 7.07, "electron_affinity_hse06_eV": 4.61, "gap_at_face_eV": 1.82, "tensile_surface_stress_averaged_over_directions_N_per_m": 0.4, "outer_atoms_move_out_from_slab_middle_A": {"O": 0.24}}, "ground_state": {"method": "r²SCAN", "program": "dft", "energy_above_hull_meV_per_atom": 0, "magnetic_order": "none"}, "notes_on_the_results": {"notes": ["Relaxing forms new Sb–O bonds of 2.00 Å in place of severed ones.", "It moves Sb atoms by up to 1.5 Å, so the values are of a face that has rearranged, and may no longer end as it was cut.", "The cut breaks 5.5 Sb–O (1.99 to 2.08 Å) and 2.8 W–O (2.11 Å) bonds per nm², besides 5.5 Sb–O (2.72 to 2.77 Å) contacts, for the two new faces together.", "Another cut of this face gives 0.44 J/m²."]}, "run_times": {"this_property": ["The learned potential PET-OMat, first guess at the structure, which DFT may not use (36 atoms): 17 s on 4 vCPUs (AMD EPYC).", "The learned potential PET-OMat, screening and relaxations of candidate slabs, 4 runs: from 3.1 min (at most 128 atoms, 1 face) to 23 min (at most 128 atoms, 13 faces) on 16 vCPUs (AMD EPYC), summing to 37 min.", "r²SCAN relaxation in a fixed cell, 8 runs (cell with vacuum): from 55 s (72 atoms, 6 k-points, 10 steps) to 2.2 min (108 atoms, 6 k-points, 8 steps) on 16 vCPUs (AMD EPYC), summing to 11 min.", "r²SCAN single point, 14 runs: from 10 s (36 atoms, 24 k-points) to 48 s (108 atoms, 6 k-points, cell with vacuum) on 16 vCPUs, summing to 6.3 min.", "r²SCAN single point with band energies, 6 runs: from 9 s (36 atoms, 18 k-points, bands at 1 k-point) to 98 s (108 atoms, 6 k-points, bands at 17 k-points, cell with vacuum) on 16 vCPUs (AMD EPYC), summing to 6.3 min.", "HSE06 single point (36 atoms, 18 k-points): 21 s on 32 vCPUs (AMD EPYC).", "HSE06 single point, 3 runs (72 atoms, 4 k-points, cell with vacuum): 87 s to 2.5 min each on 16 vCPUs (AMD EPYC), summing to 6.2 min.", "Together these used 18 vCPU-hours.", "These runs were for 4 cuts of its faces together."]}}